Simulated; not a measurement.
{"formula": "Mg30CdZnO32", "space_group": "P4/mmm", "property": "lattice thermal conductivity", "of": {"temperature_K": 300}, "method": {"name": "the phonons' Boltzmann equation with three-phonon, four-phonon and isotope scattering, and wave-like tunnelling between branches, on forces from r²SCAN", "program": "The DFT code, phono3py 4.13 and FourPhonon 1.3, with our own scripts for the force constants", "known_error": "In our test of r²SCAN near 300 K on 44 crystals that are bonded in three dimensions, it lay typically 13% above single crystals' measured values and 50% above polycrystals', and one in ten was off by a factor of 2."}, "notes": ["Mg and Cd are ordered here on sites with like surroundings, over which a real sample may mix them at random. The conductivity is the ordered model's. Scattering by disorder is left out, so the disordered alloy's may be several times lower, above all where it mixes unlike masses.", "The conductivity is a mean over directions, for the perfect lattice as it is at 0 K, whether or not that survives to this temperature.", "The force constants were fitted to the forces in 22 randomly displaced supercells, with Born charges found by perturbation theory with r²SCAN.", "The strongest bonds set the cubic forces' share, which says little of a loosely held atom.", "The carriers' medians are weighted by the heat that each mode carries, and that of the free path needn't be the product of the other two. These medians follow whichever modes still carry the heat, so more scattering can raise them.", "Branches are counted from the lowest at each wavevector.", "The phonons' mesh has 125 wavevectors, and a listed mode's share of the heat is that of all its equivalent wavevectors together. The modes nearest Γ also stand for the longer waves that the mesh misses, so their shares, and those of the lowest frequencies, depend on the mesh.", "Tunnelling between branches is in the conductivity, and is left out of the shares of the heat and of the medians.", "This cell is nearly made up of copies of a smaller one, whose branches it folds together, so tunnelling's share isn't settled. In our test, on structures that a learned potential relaxed and with its forces, practically pure MgO, Si and AlN in cells of 16 to 64 atoms got 11 to 25% less conductivity than in their own cells, and up to 22% of it counted as tunnelling, against under 1%.", "An element's sites are numbered in the order in which the structure lists them.", "Wavevectors q are in the reciprocal axes of the conventional cell.", "The remaining notes are on the crystal's structure and ground state.", "The gap in r²SCAN is typically 20 to 30% too narrow, by our tests."], "structure": {"cell": {"a": 8.455, "c": 8.458}, "sites": [["Mg", "1a", 0, 0, 0], ["Mg", "1c", 0.5, 0.5, 0], ["Mg", "2e", 0, 0.5, 0.5], ["Mg", "2f", 0, 0.5, 0], ["Mg", "4j", 0.2502, 0.2502, 0], ["Mg", "4k", 0.2524, 0.2524, 0.5], ["Mg", "8s", 0.2524, 0, 0.2477], ["Mg", "8t", 0.2503, 0.5, 0.2498], ["Cd", "1b", 0, 0, 0.5], ["Zn", "1d", 0.5, 0.5, 0.5], ["O", "2g", 0, 0, 0.2364], ["O", "2h", 0.5, 0.5, 0.2463], ["O", "4i", 0, 0.5, 0.248], ["O", "4l", 0.2519, 0, 0], ["O", "4m", 0.2635, 0, 0.5], ["O", "4n", 0.2503, 0.5, 0], ["O", "4o", 0.2492, 0.5, 0.5], ["O", "8r", 0.2499, 0.2499, 0.2505]], "relaxed_in": "r²SCAN", "starting_structure": "a calculated one from the Materials Project"}, "values": {"conductivity_W_per_m_K": 21, "conductivity_by_axis_W_per_m_K": {"a": 22, "b": 22, "c": 20}, "isotopically_pure_conductivity_W_per_m_K": 22, "conductivity_in_100_nm_grains_W_per_m_K": 9.5, "conductivity_by_axis_within_one_100_nm_grain_W_per_m_K": {"a": 9.7, "b": 9.7, "c": 9.2}, "frequency_below_which_heat_is_carried_in_100_nm_grains_cm-1": {"50%": 173, "90%": 372}, "percent_of_heat_by_the_lowest_three_branches_in_100_nm_grains": 45, "lattice_thermal_diffusivity_mm2_per_s": 6.5, "isochoric_heat_capacity_MJ_per_m3_K": 3.28, "heat_carriers": {"median_free_path_nm": 330, "median_speed_km_per_s": 5.9, "median_lifetime_ps": 57, "percent_of_heat_capacity_that_carries_half_the_heat": 0.13}, "frequency_below_which_heat_is_carried_cm-1": {"50%": 68, "90%": 284}, "percent_of_heat_by_frequency_cm-1": {"0 to 50": 38, "50 to 100": 25, "100 to 150": 16, "150 to 200": 2, "200 to 250": 6, "250 to 300": 4, "300 to 350": 4, "over 350": 5}, "percent_of_heat_by_branch": {"1": 25, "2": 43, "3": 9, "4": 1, "5": 1, "6": 0, "7 to 192": 21}, "modes_that_carry_the_most_heat": [{"branch": 1, "at": "q = (1/5, 0, 0)", "equivalent_wavevectors": 4, "frequency_cm-1": 48, "speed_km_per_s": 5.9, "lifetime_ps": 180, "percent_of_heat": 13.2}, {"branch": 2, "at": "q = (1/5, 0, 0)", "equivalent_wavevectors": 4, "frequency_cm-1": 48, "speed_km_per_s": 5.9, "lifetime_ps": 170, "percent_of_heat": 12.5}, {"branch": 2, "at": "q = (1/5, 0, 1/5)", "equivalent_wavevectors": 8, "frequency_cm-1": 68, "speed_km_per_s": 5.9, "lifetime_ps": 80, "percent_of_heat": 10.0}, {"branch": 1, "at": "q = (0, 0, 1/5)", "equivalent_wavevectors": 2, "frequency_cm-1": 48, "speed_km_per_s": 5.9, "lifetime_ps": 160, "percent_of_heat": 5.9}, {"branch": 2, "at": "q = (0, 0, 1/5)", "equivalent_wavevectors": 2, "frequency_cm-1": 48, "speed_km_per_s": 5.9, "lifetime_ps": 160, "percent_of_heat": 5.9}, {"branch": 2, "at": "q = (1/5, 1/5, 0)", "equivalent_wavevectors": 4, "frequency_cm-1": 68, "speed_km_per_s": 5.9, "lifetime_ps": 78, "percent_of_heat": 5.0}, {"branch": 3, "at": "q = (1/5, 0, 1/5)", "equivalent_wavevectors": 8, "frequency_cm-1": 102, "speed_km_per_s": 8.4, "lifetime_ps": 12, "percent_of_heat": 3.0}, {"branch": 3, "at": "q = (1/5, 0, 0)", "equivalent_wavevectors": 4, "frequency_cm-1": 69, "speed_km_per_s": 8.6, "lifetime_ps": 11, "percent_of_heat": 1.8}], "heat_capacity_weighted_anharmonic_linewidth_percent_of_frequency": 0.95, "cubic_forces_at_classical_thermal_displacements_percent_of_harmonic": 12, "four_phonon_percent_of_heat_carrying_phonons_scattering": 4, "tunnelling_percent_of_conductivity": null}, "ground_state": {"method": "r²SCAN", "program": "dft", "energy_above_hull_meV_per_atom": 17, "magnetic_order": "none"}, "notes_on_the_results": {"notes": ["The conductivity would be 4% higher without four-phonon scattering, and unchanged in the relaxation-time approximation.", "Our own correction for the longest sound waves, which phono3py's mesh samples poorly, gives 22% of the conductivity.", "The grains' walls are taken to scatter every phonon. The conductivity in grains includes 2.4 W/(m K) of tunnelling, which was calculated again with the walls' scattering added to the modes' widths. The values by axis within one grain include tunnelling.", "Tunnelling isn't calculated again for the mean values without four-phonon scattering and with one isotope of each element, but is held at 2.4 W/(m K).", "By the fitted force constants, the lowest optical mode at Γ is 140 cm⁻¹, moving the atoms mostly along c, with 60% of its kinetic energy on Cd, 23% on Zn and 10% on Mg; and the lowest mode of the waves that double the cell, at Z, is 106 cm⁻¹, moving the atoms mostly perpendicular to c, with 36% of its kinetic energy on Cd, 31% on Mg (10% on Mg6), 21% on O and 12% on Zn. A mode can be low because its atoms are heavy, so these shares needn't show which atom is held most loosely.", "A separate calculation of its harmonic spectrum, by frozen waves, found no imaginary mode at its own wavevectors."]}, "run_times": {"this_property": ["Drawing of randomly displaced supercells: 5 s on 4 vCPUs (AMD EPYC).", "r²SCAN single point, 26 runs: from 14 s (192 atoms, 2 k-points) to 61 s (320 atoms, 4 k-points) on 16 vCPUs, summing to 13 min.", "r²SCAN DFPT permittivity and Born charges with their ground state (64 atoms, 3×3×3 k-mesh, further k-points of its own for the field's response): 51 s on 16 vCPUs (AMD EPYC).", "phono3py and FourPhonon, phonon Boltzmann transport with three-phonon scattering and randomly sampled four-phonon processes, after a fit of force constants to given forces (64 atoms, 125 three-phonon q-points): 15 min on 16 vCPUs (AMD EPYC).", "Together these used 7.6 vCPU-hours."]}}